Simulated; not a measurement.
{"formula": "Cu2Mo3Se4", "space_group": "P-1", "property": "optical response and colour of a metal", "method": {"name": "r²SCAN", "program": "dft", "known_error": "In our tests on 21 metals, its reflectance near 633 nm missed the measured one by 4 percentage points in the median, but by 19 to 28 in copper, TiN and AuAl₂, and in an earlier test by 38 in VN."}, "notes": ["The spectrum is that of independent particles, without local fields or spin–orbit coupling. The free electrons' damping isn't calculated, but taken as 0.1 eV. The transitions between bands are smeared by 0.1 eV, and their lifetimes, which would smooth peaks and dips, are left out.", "A reflectance is a flat surface's at normal incidence, and the colour is that of its mirror reflection in daylight. They and ε are means over polarisations. The film is free-standing and has that mean ε, and the sunlight is AM1.5G. The sphere is far smaller than the wavelength, and a value for a range is a mean over photon energy.", "r²SCAN puts the filled d bands of Cu too high, so any transitions from them begin too low, in a true metal by some tenths of an eV.", "The lowest plasmon is taken as the first energy at which ε₁ rises through zero with an ε₂ under 2, or under 5 if that zero is sharp. The strongest peak of energy loss can lie far higher. Over 8 eV ε₁ often grazes zero, so the plasmon can be many eV wide, and another zero could have counted. Its energy hasn't been tested against measurement."], "caution": "The crystal's structure or ground state is in some doubt; see the notes after the results.", "values": {"unscreened_plasma_energy_of_free_electrons_eV": 0.98, "least_unscreened_plasma_energy_over_polarisations_eV": 0.64, "polarisation_of_plasmon_and_onset": "in the direction in which the crystal conducts best", "lowest_plasmon_eV": 20.74, "interband_onset_eV": null, "reflectance_percent": {"450 nm": 44, "550 nm": 44, "633 nm": 41, "650 nm": 40}, "permittivity_at_633_nm": {"ε1": 19, "ε2": 6.7}, "interband_ε2": {"0.5 eV": 11, "0.75 eV": 7.9, "1 eV": 5.6, "1.25 eV": 3.6, "1.5 eV": 2.3, "2 eV": 7.5, "3 eV": 16, "5 eV": 10}, "colour_CIELAB": {"L*": 72, "a*": -2, "b*": -1, "C*": 2}, "sunlight_absorbed_by_an_opaque_piece_percent": 62, "daylight_through_a_10_nm_film_percent": 30, "width_of_hyperbolic_range_eV": 0.0, "absorption_of_a_small_sphere_in_water_um2_per_um3": {"400 to 700 nm": 6.4, "700 to 1350 nm": 1.9}, "mean_interband_ε2_from_800_to_2500_nm": 5.7}, "structure": {"cell": {"a": 6.889, "b": 6.913, "c": 7.975, "alpha": 74.23, "beta": 75.21, "gamma": 85.88}, "sites": [["Cu", "2i", 0.1336, 0.2322, 0.4192], ["Cu", "2i", 0.2315, 0.8656, 0.4823], ["Mo", "2i", -0.0002, 0.0007, 0.7652], ["Mo", "2i", 0.0761, 0.7251, 0.0441], ["Mo", "2i", 0.2732, 0.0747, 0.9202], ["Se", "2i", 0.1904, 0.3491, 0.6546], ["Se", "2i", 0.2045, 0.338, 0.1024], ["Se", "2i", 0.34, 0.7939, 0.1997], ["Se", "2i", 0.3465, 0.8058, 0.7453]], "relaxed_in": "r²SCAN", "starting_structure": "a measured one from the Crystallography Open Database"}, "ground_state": {"method": "r²SCAN", "program": "dft", "energy_above_hull_meV_per_atom": 36, "magnetic_order": "none"}, "notes_on_the_results": {"notes": ["The DFT code found the electrons' ground state again for the spectrum, with its own PAW datasets, at the structure that an earlier build had relaxed. The spectrum's ε₁ includes, at each photon energy, the part from the empty bands above those that are summed, and from the atoms' cores where their datasets allow that.", "The free electrons' plasma energy is 0.98 eV (1.4 at 3° from c, 0.8 at 42° from b and 0.6 at 41° from a). The plasmon is given for light polarised in the direction in which the crystal conducts best. That polarisation's ε₁ first rises through zero at 0.57 eV, but with an ε₂ of 14 that is too damped to count as a plasmon. The lowest zero that is sharp, or has little loss, is the plasmon at 20.74 eV.", "Up to 8 eV, the mean ε₂ of the transitions between bands has a local peak of 16 at 3.2 eV. For light polarised in the direction in which the crystal conducts best, the ε₂ of the transitions between bands is already over 1 at 0.3 eV, the lowest energy that is looked at, so no onset is given. A clear window, in which it stays under 1 just above the plasmon, is looked for only where the plasmon lies under 5 eV.", "At 633 nm, depending on the polarisation, the reflectance runs from 39 to 45%, a contrast of 6 points.", "The absorption of a small sphere of it in water has no strong, clear peak between 0.5 and 5 eV, but rises to 47 μm² per μm³ by 5 eV. The sphere's plasmon needs ε₁ near −3.5 and a small ε₂.", "From 3.94 eV to 5.34 eV, ε₁ is negative for one polarisation and positive for another, and that is the widest of several such stretches. But to count as hyperbolic it has to be larger in size than ε₂ in both, and no such range is 0.05 eV wide. Within that stretch it comes nearest at 4.32 eV, where ε is −1.4 + 12i at 7° from c and 3.4 + 12i at 40° from b.", "The remaining notes are on the crystal's structure and ground state.", "The crystal's relaxation moved far from the starting structure.", "Its volume ends 7% larger than in the measured structure from which it began, which is beyond the usual error."]}, "run_times": {"this_property": ["r²SCAN single point with independent-particle optics (18 atoms, 192 k-points, 133 empty bands, k·p interpolation between 96 of the k-points): 1.8 min on 16 vCPUs (Intel Xeon)."]}}